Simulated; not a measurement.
{"formula": "Ba2BiSbO6", "space_group": "R-3", "property": "band gap under pressure", "method": {"name": "r²SCAN, from cells of slightly less and more volume with the shape and atoms relaxed, at 0 K", "program": "dft", "known_error": "In our tests of r²SCAN on nine mostly stiff crystals without moments, the gap's dE/d ln V was on average 1.0 eV from the measured one and its dE/dP 7 meV per GPa, though a soft crystal's error per GPa can be many times that."}, "notes": ["The slopes leave out spin–orbit coupling, which can change them.", "The remaining notes are on the crystal's structure and ground state.", "With spin–orbit coupling a gap in r²SCAN is usually too narrow, so it needn't be nearer the real one than the gap without."], "caution": "Some of these results are doubtful; see the notes after them.", "structure": {"cell": {"a": 6.08, "c": 14.73}, "sites": [["Ba", "6c", 0, 0, 0.251], ["Bi", "3a", 0, 0, 0], ["Sb", "3b", 0, 0, 0.5], ["O", "18f", 0.027, 0.4679, 0.2448]], "relaxed_in": "r²SCAN", "starting_structure": "a measured one from the Crystallography Open Database"}, "values": {"gap_slope_with_pressure_meV_per_GPa": 18.4, "gap_slope_with_log_volume_eV": -2.43, "least_direct_gap_slope_with_log_volume_eV": -3.73, "hydrostatic_bulk_modulus_GPa": 132}, "ground_state": {"method": "r²SCAN", "program": "dft", "energy_above_hull_meV_per_atom": 0, "band_gap_eV": 2.34, "band_gap_with_spin_orbit_eV": 2.07, "magnetic_order": "none"}, "notes_on_the_results": {"notes": ["With 2% less and more volume (steps of 0.02 in ln V), and the shape and atoms relaxed, the pressure changes by +2.77 and −2.53 GPa, which is a bulk modulus of 132 GPa. Each 1% of volume changes a by 0.30% and c by 0.39%.", "The r²SCAN gap changes by +47 meV when squeezed and by −50 meV when stretched, so dE/d ln V is −2.43 eV and dE/dP is 18.4 meV per GPa.", "The least direct gap changes by +71 meV when squeezed and by −78 meV when stretched, so its dE/d ln V is −3.73 eV and its dE/dP is 28.2 meV per GPa.", "Its elastic constants didn't settle whether the structure is mechanically stable, and these results are for it with its symmetry kept.", "The remaining notes are on the crystal's structure and ground state.", "Without spin–orbit coupling, a wide gap in r²SCAN of an oxide of Bi is typically within about 10% of the measured edge of absorption."]}, "run_times": {"this_property": ["r²SCAN relaxation in a fixed cell, 5 runs (10 atoms, 6×6×6 k-mesh): from 8 s (3 steps) to 12 s (1 step) on 16 vCPUs, summing to 48 s.", "r²SCAN single point with band energies, 3 runs (10 atoms, 4×4×4 k-mesh, bands at 44 k-points): 12 s each on 4 vCPUs (AMD EPYC), summing to 36 s.", "Together these used 15 vCPU-minutes."]}}